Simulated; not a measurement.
{"formula": "Ca2CoIr", "space_group": "R3m", "property": "magnetic moments under pressure", "method": {"name": "r²SCAN+rVV10, from cells of slightly less and more volume with the shape and atoms relaxed, at 0 K", "program": "dft", "known_error": "In our tests of r²SCAN on three strongly magnetic metals, the net moment's fall with pressure was within 12% of the measured one in two of them, but three times too small in YFe₂, and in 29 crystals whose d ln m/d ln V was 1 or more, another meta-GGA found no magnetic order in half, and typically differed by a factor of two in the rest."}, "notes": ["Its molecules, chains or layers are only weakly bound to one another, so the modulus, and any slope per GPa, is rough.", "The values leave out spin–orbit coupling.", "The remaining notes are on the crystal's structure and ground state.", "r²SCAN puts the magnetic metals Cr, Fe and Co too low in energy beside many of their compounds, so one that has been made can seem unstable, most of all where that element is among its competing phases.", "r²SCAN+rVV10 can give a metal moments that are too large, or that the real one lacks, and can choose the wrong order."], "caution": "The crystal's structure or ground state is in some doubt; see the notes after the results.", "values": {"log_moment_slope_with_log_volume": 0.18, "hydrostatic_bulk_modulus_GPa": 31.5}, "structure": {"cell": {"a": 4.059, "c": 22.262}, "sites": [["Ca", "3a", 0, 0, 0], ["Ca", "3a", 0, 0, 0.1726], ["Co", "3a", 0, 0, 0.4192], ["Ir", "3a", 0, 0, 0.7534]], "relaxed_in": "r²SCAN+rVV10", "starting_structure": "a calculated one from the Alexandria database"}, "ground_state": {"method": "r²SCAN+rVV10", "program": "dft", "energy_above_hull_meV_per_atom": 79, "magnetic_order": "antiferromagnetic"}, "notes_on_the_results": {"notes": ["With 2% less and more volume (steps of 0.02 in ln V), and the shape and atoms relaxed, in the same magnetic order, the pressure changes by +0.67 and −0.59 GPa, which is a bulk modulus of 31.5 GPa. Each 1% of volume changes a by 0.13% and c by 0.75%.", "The integral of the spin density's size, which is 0.67 μB per atom, changes by −0.36% when squeezed and by +0.34% when stretched, so d ln m/d ln V is 0.18.", "The remaining notes are on the crystal's structure and ground state.", "In its magnetic order, a distortion shifts atoms by up to 0.06 Å, which is averaged out in the structure that is given."]}, "run_times": {"this_property": ["r²SCAN+rVV10 relaxation in a fixed cell, 7 runs (16 atoms, 289 k-points, spin-polarised): from 32 s (3 steps) to 3.7 min (4 steps) on 16 vCPUs, summing to 12 min."]}}